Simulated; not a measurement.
{"what": "The passage of one Re atom through graphene with a divacancy.", "series": ["Metals through graphene with a divacancy (the metal changes)", "Re through openings in graphene (the opening changes)", "Re through sheets with a divacancy (the sheet changes)"], "method": "Plane-wave PAW DFT in our DFT code, with a smooth cutoff about 420 eV, Gaussian smearing of 0.05 eV, a dipole correction and a search for lower electronic states at each minimum and top. Structures, and every value that names no other method, are from r²SCAN+rVV10 on a shifted 2×2 k-mesh, at its own lattice constant. The values of HSE06+rVV10, rev-vdW-DF2, RPBE are single points at those structures, and not their own minima or saddles. HSE06's rVV10 has our DFT code's own fitted damping. RPBE has no dispersion. Each value under energies includes the change that r²SCAN+rVV10 gave on a shifted 4×4 k-mesh. The periodic cell is neutral, with one guest, and the sheet free-standing, with no substrate, metal film or field. Energies are static, with no zero-point or thermal terms, and with collinear spin and no spin–orbit coupling.", "search": "The learned potential PET-MAD-S 1.6 proposed the structures: it dropped the atom on up to ten spots of each face (or of one, where they're alike) and put it at 16 random places in the sheet, all within 2.5 Å of the defect's middle, and relaxed 10 ways through, of which 1 had its minima relaxed in DFT. The minima and tops given here were then relaxed in r²SCAN+rVV10, with every atom free and the cell fixed, the tops by a climbing elastic band. The atom was also dropped into the widest channel in r²SCAN+rVV10 itself. The path is the lowest over all those hops, which may be joined through copies by symmetry. Hops that looked far lower than the highest weren't climbed. No path was tried on which the atom stays behind in place of one of the sheet's, so a lower route may exist.", "lab_check": "The barriers are unchecked, as we found no measured one for a metal's passage through a known opening. Against related measurements, mostly on supported sheets or bulk crystals, r²SCAN+rVV10 missed two of our marks. Taking a top under the free atom's energy plus 0.3 eV as passable, it gave 4 of 5 reported outcomes (3 of them inferred with DFT's help), but not the only one that was blocked, Au at bilayer silica. For K on graphene it gave a binding 46% (0.46 eV) stronger, and a height just over 7% lower, than those on graphite, against marks of 25% and 7%. It met our marks on 6 bond lengths in graphene's holes (1.2% off on average; 4 are EXAFS fits of N-doped carbon powders) and on adatoms' sites and magnetism (5 of 6 right, but not Co's site).", "known_errors": "The search can miss a lower path or minimum. A second one, with other random starts and twice the effort, moved 5 of 58 random cases' barriers by over 0.1 eV: one down by 0.4 eV (53%), and four up by 8 to 14%. Another learned potential led DFT to a barrier over 0.1 eV lower in 2 of 27 (by 4 to 5%), and to such a deeper minimum in 1 of 28 (by 7% of its binding). Cells about twice as large moved 10 barriers by 0.05 eV on average (1.5% of their mean, but 45% of the smallest), and their binding energies by up to 7%, though the cases that depend most on the k-mesh weren't among them. In 4 cases VASP, on the same structures, differed by up to 0.02 eV in the barrier (at most 8%) and up to 0.13 eV in the binding energy (29% of that one).", "definitions": "A minimum counts if the guest has pulled none of the sheet's atoms from its place and lies within 3.3 Å of the defect's axis, or else only where no other was found. A landing is the lowest such one that an atom dropped from that side relaxed into, which can lie within the sheet, or at which the proposed paths stopped at over 0.5 Å from the middle on that side, if the way from there has the same top. A barrier is the path's top over that landing, so it leaves out the energy to get away again afterwards. The binding energy is the free atom's and the empty sheet's, less that of the deepest minimum that counts, which needn't lie on the path. A height is over the sheet's middle plane, as that lies about the atom. The solid metal is hcp Re.", "empty_sheet": {"cell": "C70", "unstrained_lattice_constant_A": 2.455, "faces_are_alike": true, "widest_straight_channel_radius_to_the_nuclei_A": 1.77, "buckling_A": 0.01, "cell_moment_muB": {"r²SCAN+rVV10": 0.0, "HSE06+rVV10": 0.0, "rev-vdW-DF2": 0.0, "RPBE": 0.0}, "work_function_of_the_upper_face_eV": 4.47, "about": "This is the lowest form that was found from starts near the plain cut. One whose atoms have hopped to other sites could be lower.", "largest_move_as_the_opening_relaxed_A": 0.34}, "free_atom_moment_muB": {"r²SCAN+rVV10": 5.0, "HSE06+rVV10": 5.0, "rev-vdW-DF2": 5.0, "RPBE": 5.0}, "outcome": "In r²SCAN+rVV10 the opening holds the atom 8.2 eV more tightly than the perfect sheet does, so getting away costs more than passing.", "energies": {"barrier_from_above_eV": {"r²SCAN+rVV10": 1.54, "HSE06+rVV10": 1.48, "rev-vdW-DF2": 1.63, "RPBE": 1.74}, "binding_energy_eV": {"r²SCAN+rVV10": 8.39, "HSE06+rVV10": 8.18, "rev-vdW-DF2": 8.02, "RPBE": 6.83}, "top_over_the_free_atom_eV": {"r²SCAN+rVV10": -6.86, "HSE06+rVV10": -6.7, "rev-vdW-DF2": -6.39, "RPBE": -5.09}, "deepest_minimum_over_the_solid_metal_eV": {"r²SCAN+rVV10": -0.43}, "top_over_the_solid_metal_eV": {"r²SCAN+rVV10": 1.1}, "deepest_minimum_over_an_adatom_on_the_perfect_sheet_eV": {"r²SCAN+rVV10": -8.23, "HSE06+rVV10": -8.17, "rev-vdW-DF2": -7.97, "RPBE": -7.38}, "top_over_an_adatom_on_the_perfect_sheet_eV": {"r²SCAN+rVV10": -6.69, "HSE06+rVV10": -6.69, "rev-vdW-DF2": -6.34, "RPBE": -5.64}}, "agreement": {"barrier_from_above": "The 4 functionals span 0.26 eV (17% of r²SCAN+rVV10's value), and agree on the sign.", "binding_energy": "The 4 functionals span 1.56 eV (19% of r²SCAN+rVV10's value), and agree on the sign.", "top_over_the_free_atom": "The 4 functionals span 1.77 eV (26% of r²SCAN+rVV10's value), and agree on the sign."}, "rates": {"about": "log₁₀ of the passages a second of an atom at the upper landing, by Arrhenius's law with an assumed, and not calculated, attempt frequency of 10¹³ per second. It leaves out getting away on the far side, and the atom's leaving by easier ways.", "at_100_C": {"r²SCAN+rVV10": -7.8, "HSE06+rVV10": -7.0, "rev-vdW-DF2": -9.0, "RPBE": -10.5, "spread_in_decades": 3.5}, "at_400_C": {"r²SCAN+rVV10": 1.5, "HSE06+rVV10": 1.9, "rev-vdW-DF2": 0.8, "RPBE": 0.0, "spread_in_decades": 1.9}}, "landing_from_above": {"height_A": 0.84, "nearest_neighbours_A": {"C": [2.02, 2.02, 2.03, 2.03]}, "guest_hirshfeld_moment_muB": 0.95, "guest_bader_charge_e": 1.22, "sheet_bonds_opened": ["C–C from 1.81 to 2.58 Å", "C–C from 1.81 to 2.58 Å"], "largest_move_of_a_sheet_atom_A": 0.47, "cell_moment_muB": {"r²SCAN+rVV10": 1.0, "HSE06+rVV10": 1.0, "rev-vdW-DF2": 1.0, "RPBE": 1.0}, "work_function_of_the_upper_face_eV": 4.14}, "top_of_the_path": {"height_A": -0.08, "nearest_neighbours_A": {"C": [1.89, 1.89, 2.06, 2.06, 2.35, 2.35]}, "guest_hirshfeld_moment_muB": 0.97, "guest_bader_charge_e": 1.38, "sheet_bonds_opened": ["C–C from 1.81 to 2.64 Å", "C–C from 1.81 to 2.64 Å"], "largest_move_of_a_sheet_atom_A": 0.58, "cell_moment_muB": {"r²SCAN+rVV10": 1.0, "HSE06+rVV10": 1.0, "rev-vdW-DF2": 1.0, "RPBE": 1.0}, "work_function_of_the_upper_face_eV": 4.48, "energy_of_bending_the_sheet_alone_eV": 3.18}, "path": {"about": "From above to below, in r²SCAN+rVV10, without the finer mesh. Energies count from the landing from above, and the images' include the smearing's entropy.", "steps": [{"minimum_eV": 0.0, "height_A": 0.84, "nearest_neighbours_A": {"C": [2.02, 2.02, 2.03, 2.03]}}, {"hop": "climbed", "top_eV": 1.54, "images_height_A": [0.84, 0.7, -0.08, -0.77, -0.84], "images_eV": [0.0, 0.1, 1.54, 0.12, 0.0], "images_cell_moment_muB": [1.0, 1.0, 1.0, 1.0, 1.0]}, {"minimum_eV": 0.0, "height_A": -0.84, "nearest_neighbours_A": {"C": [2.02, 2.02, 2.03, 2.03]}}], "crosses_this_far_from_the_axis_A": 0.3}, "structures": {"about": "Cartesian positions in Å, from r²SCAN+rVV10, of the guest and of 24 of the sheet's atoms about its way.", "cell": [[14.728, 0.0, 0.0], [-7.364, 12.755, 0.0], [0.0, 0.0, 14.0]], "empty": ["C -1.94 2.46 0.00", "C -0.87 1.54 0.00", "C -1.89 3.87 0.00", "C 1.89 -3.87 0.01", "C 0.87 -1.54 0.00", "C 1.94 -2.46 0.00", "C 1.77 0.02 0.00", "C 3.10 -0.45 0.00", "C 0.43 2.20 0.00", "C 1.69 1.48 0.00", "C 0.53 3.72 0.00", "C 3.20 -1.84 0.01", "C 4.29 0.30 0.00", "C 2.95 2.32 0.00", "C -4.29 -0.30 0.00", "C -4.23 -1.71 0.00", "C -2.95 -2.32 0.00", "C -3.10 0.45 0.00", "C -1.77 -0.02 0.00", "C -3.20 1.84 0.00", "C -0.53 -3.72 0.00", "C 0.64 -4.52 0.00", "C -1.69 -1.48 0.00", "C -0.43 -2.20 0.00"], "landing_from_above": ["Re 0.00 0.00 0.96", "C -1.79 2.46 0.09", "C -0.54 1.80 0.21", "C -1.82 3.89 0.01", "C 1.82 -3.89 0.01", "C 0.54 -1.80 0.20", "C 1.79 -2.46 0.08", "C 1.83 0.43 0.21", "C 3.02 -0.32 0.08", "C 0.64 2.55 0.13", "C 1.88 1.83 0.13", "C 0.63 3.94 0.04", "C 3.03 -1.75 0.06", "C 4.28 0.37 0.01", "C 3.10 2.52 0.03", "C -4.28 -0.37 0.01", "C -4.31 -1.79 0.00", "C -3.10 -2.52 0.03", "C -3.02 0.32 0.08", "C -1.83 -0.43 0.20", "C -3.03 1.75 0.06", "C -0.63 -3.94 0.03", "C 0.61 -4.62 -0.01", "C -1.88 -1.83 0.12", "C -0.64 -2.55 0.12"], "top_of_the_path": ["Re -0.14 -0.23 -0.23", "C -1.79 2.45 -0.03", "C -0.52 1.78 -0.01", "C -1.82 3.88 0.05", "C 1.87 -3.96 -0.12", "C 0.69 -1.93 -0.39", "C 1.89 -2.56 -0.22", "C 1.80 0.44 -0.01", "C 3.02 -0.32 -0.03", "C 0.65 2.55 0.08", "C 1.89 1.84 0.08", "C 0.64 3.95 0.13", "C 3.07 -1.76 -0.09", "C 4.26 0.37 0.05", "C 3.10 2.52 0.13", "C -4.36 -0.36 -0.13", "C -4.33 -1.77 -0.12", "C -3.10 -2.50 -0.17", "C -3.16 0.36 -0.22", "C -2.02 -0.36 -0.39", "C -3.06 1.77 -0.09", "C -0.61 -3.93 -0.17", "C 0.63 -4.64 -0.11", "C -1.90 -1.79 -0.34", "C -0.60 -2.54 -0.34"]}, "run_times": ["relaxation with r²SCAN+rVV10 in our DFT code (2 atoms): 4 s on 8 vCPUs (AMD EPYC).", "starting structures, relaxed by the learned potential PET-MAD-S 1.6 (70 atoms): 71 s on 4 vCPUs (AMD EPYC).", "r²SCAN+rVV10 relaxations in our DFT code, with searches for lower electronic states, 22 runs (70 to 71 atoms): 85 to 364 s each on 16 vCPUs (AMD EPYC).", "a search for resting places and paths, by the learned potential PET-MAD-S 1.6 (71 atoms): 342 s on 8 vCPUs (Intel Xeon).", "r²SCAN+rVV10 climbing elastic band in our DFT code, with a search for lower electronic states at its top, 2 runs (71 atoms): 1,006 to 1,033 s each on 16 vCPUs (AMD EPYC, Intel Xeon).", "single points in our DFT code, with searches for lower electronic states, by r²SCAN+rVV10, rev-vdW-DF2, RPBE, 4 runs (1 to 71 atoms): 47 to 367 s each on 16 vCPUs (AMD EPYC).", "HSE06+rVV10 single point in our DFT code, started from r²SCAN+rVV10's, with searches for lower electronic states, 4 runs (1 to 71 atoms): 14 to 29 s each on one H200.", "single points in our DFT code, with searches for lower electronic states, by r²SCAN+rVV10 (70 atoms): 253 s on 16 vCPUs (AMD EPYC).", "r²SCAN+rVV10 relaxation of the solid metal in our DFT code (2 atoms): 32 s on 8 vCPUs (AMD EPYC)."]}